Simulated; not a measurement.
{"formula": "Ba2Cd", "space_group": "I4/mmm", "property": "optical response and colour of a metal", "method": {"name": "r²SCAN+rVV10", "program": "dft", "known_error": "In our tests on 21 metals, its reflectance near 633 nm missed the measured one by 4 percentage points in the median, but by 19 to 28 in copper, TiN and AuAl₂, and in an earlier test by 38 in VN."}, "notes": ["The spectrum is that of independent particles, without local fields or spin–orbit coupling. The free electrons' damping isn't calculated, but taken as 0.1 eV. The transitions between bands are smeared by 0.1 eV, and their lifetimes, which would smooth peaks and dips, are left out.", "A reflectance is a flat surface's at normal incidence, and the colour is that of its mirror reflection in daylight. They and ε are means over polarisations. The film is free-standing and has that mean ε, and the sunlight is AM1.5G. The sphere is far smaller than the wavelength, and a value for a range is a mean over photon energy. The dip is the lowest clear local minimum from 390 to 750 nm, and its place is only rough.", "Local fields would change ε most for light polarised perpendicular to its layers.", "The lowest plasmon is taken as the first energy at which ε₁ rises through zero with an ε₂ under 2, or under 5 if that zero is sharp. The strongest peak of energy loss can lie far higher."], "caution": "The crystal's structure or ground state is in some doubt; see the notes after the results.", "values": {"unscreened_plasma_energy_of_free_electrons_eV": 3.45, "least_unscreened_plasma_energy_over_polarisations_eV": 3.11, "polarisation_of_plasmon_and_onset": "across c", "lowest_plasmon_eV": 7.32, "interband_onset_eV": null, "reflectance_percent": {"450 nm": 46, "550 nm": 55, "633 nm": 59, "650 nm": 61}, "permittivity_at_633_nm": {"ε1": -6.1, "ε2": 7.7}, "dip_in_reflectance": {"wavelength_nm": 480, "reflectance_percent": 41}, "interband_ε2": {"0.5 eV": 30, "0.75 eV": 30, "1 eV": 21, "1.25 eV": 18, "1.5 eV": 19, "2 eV": 7.2, "3 eV": 4.2, "5 eV": 2.3}, "plasmonic_quality_−ε1/ε2_at_633_nm": 0.79, "colour_CIELAB": {"L*": 78, "a*": 2, "b*": 8, "C*": 8}, "sunlight_absorbed_by_an_opaque_piece_percent": 43, "daylight_through_a_10_nm_film_percent": 51, "width_of_hyperbolic_range_eV": 0.0, "absorption_of_a_small_sphere_in_water_um2_per_um3": {"400 to 700 nm": 42, "700 to 1350 nm": 7.7}, "mean_interband_ε2_from_800_to_2500_nm": 23}, "structure": {"cell": {"a": 4.246, "c": 15.285}, "sites": [["Ba", "4e", 0, 0, 0.3702], ["Cd", "2a", 0, 0, 0]], "relaxed_in": "r²SCAN+rVV10", "starting_structure": "a measured one from the Crystallography Open Database"}, "ground_state": {"method": "r²SCAN+rVV10", "program": "dft", "energy_above_hull_meV_per_atom": 0, "magnetic_order": "none"}, "notes_on_the_results": {"notes": ["The free electrons' plasma energy is 3.45 eV (3.6 across c and 3.1 along c). The plasmon is given for light polarised across c, where the crystal conducts best. With the transitions between bands, the lowest plasmon lies at 7.32 eV, where that polarisation's ε₁ rises through zero and ε₂, with the free electrons' part, is 0.56. By axis, the lowest plasmons are: 7.32 eV across c and 7.32 eV (a zero at 3.40 eV is too damped) along c.", "Up to 8 eV, the mean ε₂ of the transitions between bands has local peaks of 31 at 0.6 eV and 5.1 at 3.8 eV. For light polarised across c, the ε₂ of the transitions between bands is already over 1 at 0.3 eV, the lowest energy that is looked at, so no onset is given. A clear window, in which it stays under 1 just above the plasmon, is looked for only where the plasmon lies under 5 eV.", "At 633 nm, depending on the polarisation, it reflects 62% across c and 54% along c, a contrast of 8 points.", "Between 0.5 and 5 eV, a small sphere of it in water absorbs with its most prominent peak at 4.92 eV, where its cross-section for each volume is 136 μm² per μm³ and ε is −2.2 + 2.7i for the polarisation that absorbs most. The sphere's plasmon needs ε₁ near −3.5 and a small ε₂.", "From 3.40 eV to 3.95 eV, ε₁ is negative for one polarisation and positive for another. But to count as hyperbolic it has to be larger in size than ε₂ in both, and no such range is 0.05 eV wide. Within that stretch it comes nearest at 3.72 eV, where ε is −0.71 + 5.5i across c and 0.60 + 4.7i along c.", "The remaining notes are on the crystal's structure and ground state.", "Learned potentials relaxed some other structures of this formula and put them higher, and DFT didn't calculate them, so one may still be lower."]}, "run_times": {"this_property": ["r²SCAN+rVV10 single point with independent-particle optics (3 atoms, 400 k-points, 47 empty bands): 4.8 min on 4 vCPUs (AMD EPYC)."]}}